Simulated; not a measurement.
{"formula": "Er3CuSnS7", "space_group": "P6_3", "property": "point defect", "of": {"defect": "Ce on Er's site"}, "method": {"name": "r²SCAN supercell at one k-point, searched from several starting structures in PBEsol, corrected for its size, and set against HSE06's band edges", "program": "VASP 6.6.1, with our DFT code for the band edges and the permittivity, and pydefect 0.10.1 for the correction", "known_error": "Levels of a 4f shell weren't checked against measurement, but in r²SCAN Eu's lay 1.1 and 2.9 eV nearer the valence band, in two crystals, than an empirical model of spectra puts them; formation energies were 0.5 eV off for Schottky and Frenkel pairs, nearly all in halides, and a like calculation of neutral oxygen vacancies was 0.8 eV off."}, "notes": ["Charges from +1 to −1 were calculated, in a supercell of 48 atoms whose images lie 9.6 Å apart. There, at one mean-value k-point, away from Γ, VASP relaxed eleven defect structures with PBEsol, and then, with r²SCAN, the best at each charge that the defect held. A relaxation stops, often at its first step in the second functional, once it is predicted to gain under 4 meV more in the first or 8 meV in the second, and that gain is counted. One that runs out of steps may have up to 50 meV left. The size correction (after Kumagai and Oba) uses a static permittivity of 14.8 to 16.1 by axis.", "Each charge's spin was chosen at a k-point that splits degenerate levels, and in PBEsol unless another came close there, so a higher one may be the true one. Only the nearest neighbours are listed, so longer bonds may be left out.", "The remaining notes are on the crystal's structure and ground state.", "Er is calculated as trivalent, with its 4f electrons held in the core, so their moment and levels are left out. Its PAW file is pslibrary's, regenerated with an added f projector that was set by agreement with VASP.", "r²SCAN puts Cu's and Ag's filled d levels too high, so such a compound's gap is typically 0.6 to 1.1 eV too narrow, and can close.", "The ground state's values with spin–orbit coupling are our DFT code's without it, plus the changes that VASP finds in r²SCAN, since our DFT code can't add it with our PAW files that hold 4f electrons in the core."], "caution": "Some of these results are doubtful; see the notes after them.", "values": {"stable_charges": null, "transition_levels": null, "formation_energy_with_fermi_level_at_valence_band_top_eV": null, "formation_energy_with_fermi_level_in_mid_gap_eV": null}, "structure": {"cell": {"a": 9.634, "c": 6.234}, "sites": [["Er", "6c", 0.1553, 0.3604, 0], ["Cu", "2a", 0, 0, 0.1217], ["Sn", "2b", "1/3", "2/3", 0.4358], ["S", "2b", "1/3", "2/3", 0.8182], ["S", "6c", 0.0817, 0.5592, 0.2521], ["S", "6c", 0.1191, 0.2628, 0.5859]], "relaxed_in": "r²SCAN", "starting_structure": "a calculated one from the Materials Project"}, "ground_state": {"method": "r²SCAN", "program": "our DFT code", "energy_above_hull_meV_per_atom": 31, "magnetic_order_without_4f_moments": "none"}, "notes_on_the_results": {"notes": ["The band edges are HSE06's, by our DFT code, 2.5 eV apart. Aligned by the mean electrostatic potential, HSE06's valence-band top lies 0.52 eV below r²SCAN's, and its conduction-band bottom 0.17 eV above r²SCAN's, whose gap is 1.80 eV with the supercell's settings. These values leave out spin–orbit coupling, which narrows the ground state's gap by 0.02 eV. The 4f electrons of Er are held in the core, so any band edge, level or trapping that they would bring is left out. Unless it is said below, a deep level stays put while those edges move, so its depth changes by that edge's shift.", "The defect's levels aren't settled, since at a charge of −1 a run didn't finish or didn't settle.", "The study goes on without counting those runs of the defect, so none of the numbers below is settled. As the Fermi level rises through the gap, the defect's charge goes from +1 to 0, then −1. (+1/0) lies 0.91 eV above the valence-band top and 1.57 eV below the conduction-band bottom. (0/−1) lies 2.33 eV above the valence-band top and 0.16 eV below the conduction-band bottom. At a charge of −1 the electron has a wide orbital made of the band's own states, so that electron's energy is counted from the conduction-band bottom, and moves with it from r²SCAN to HSE06. A missing state could only deepen the donor level.", "At a charge of +1, it has 7 S at 2.71 to 3.19 Å and 1 Cu at 3.12 Å, where Er had 7 S at 2.70 to 3.16 Å and 1 Cu at 3.11 Å. At a charge of 0, with one unpaired electron and 96% of the atoms' spin on one Ce, it has 7 S at 2.79 to 3.21 Å and 1 Cu at 3.15 Å, where Er had 7 S at 2.70 to 3.16 Å and 1 Cu at 3.11 Å. At a charge of −1, with two unpaired electrons and 59% of the atoms' spin on one Ce, it has 7 S at 2.79 to 3.21 Å and 1 Cu at 3.16 Å, where Er had 7 S at 2.70 to 3.16 Å and 1 Cu at 3.11 Å.", "Formation energy, not settled: 0.13 eV with the Fermi level in mid-gap (−0.79 eV at the valence-band top and −0.03 eV at the conduction-band bottom), under the conditions of growth that favour the defect most, with chemical potentials, counted from the elements at 0 K, of −5.48 eV for Ce and −5.27 eV for Er, in equilibrium with solid Er₂S₃ (structure by analogy) and solid CeEr₃S₆ from the Materials Project. Where the energy is below zero, the defect would form until it had moved the Fermi level. These energies put the crystal 31 meV per atom above its competing phases of other formulas, so it is taken as level with them, which narrows the chemical potentials' range or fixes them.", "At a charge of +1 the defect can capture an electron from the conduction-band bottom, which frees 1.57 eV. Its luminescence isn't settled, since its levels aren't, so these numbers are only for information. The atoms then move, by 1.8 amu^½ Å in mass-weighted distance, and give 0.13 eV to phonons, so the emission peaks at 1.44 eV. Of that relaxation, 0.12 eV is the correction for the cell's size, mostly for the ions' polarisation beyond it. The motion and its forces are only those within the cell. They relax too little within the cell for the phonons' energy to be told from noise, but by a classical estimate the band is 0.19 eV wide at half its height at 300 K. The two states' parabolas cross 4.0 eV up, which is the classical barrier to capture without light. Any error in HSE06's gap passes into these energies.", "At a charge of −1 at least one starting structure didn't settle, or rearranged the whole cell, and is left out. Where Ce has a partly filled d or f shell, its levels are less sure, since r²SCAN misplaces such a shell. Spin–orbit coupling is left out, though it is strong in the f shell of Ce. At a charge of −1 the extra electrons spread widely from each of the search's usual starting structures that settled in PBEsol, whose conduction band lies too low. So four distorted starting structures were relaxed again at a k-point where that band lies 0.27 eV higher. The lowest structure that kept those electrons localised gave no such state back at the usual k-point, with its atoms held. A DX centre isn't ruled out."]}, "run_times": {"this_property": ["Our DFT code, r²SCAN single point (24 atoms, 36 k-points): 29 s on 4 vCPUs (Intel Xeon).", "Our DFT code, HSE06 single point with band energies (24 atoms, 36 k-points, bands at 2 k-points): 4.6 min on 16 vCPUs (AMD EPYC).", "Our DFT code, r²SCAN single point with band energies (24 atoms, 45 k-points, bands at 4 k-points): 57 s on 4 vCPUs (Intel Xeon).", "Our DFT code, r²SCAN DFPT Γ-point phonons, permittivity and Born charges with their ground state (24 atoms, 45 k-points, 288-point k-mesh for the field's response in a reduced basis): 19 min on 16 vCPUs (AMD EPYC).", "pydefect, finite-size charge corrections, 12 runs: 2 to 3 s each on 4 vCPUs (AMD EPYC), summing to 30 s.", "Its runs, timed or not, include those on the perfect crystal, and any on an element, but not those behind its hull of competing phases."]}}